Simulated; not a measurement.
{"formula": "SrBiNpO6", "space_group": "P-31c", "property": "orbital make-up of the electronic states", "method": {"name": "r²SCAN, with Löwdin's projections of the states", "program": "our DFT code", "known_error": "In our tests on 61 crystals, our DFT code and VASP agreed within 0.05 eV on a centre and 1 point on a share nine times in ten, but another choice of orbitals often changes a share by 10 to 60% of itself, and typically moves a centre by 0.1 eV, or by 0.3 for an early metal's d and 0.7 for a metal's p."}, "notes": ["Our DFT code projects the states on free atoms' orbitals, made orthogonal by Löwdin's method, and our own script averages over energy, so counts and shares are approximate.", "A shell's centre is the mean energy of the middle 80% of its filled states, over all its element's atoms, and its marks are the means around their 10% and 90% points. Its count includes its share of the bonds, so a formally empty shell has one too.", "What a shell has below the lowest energy that is counted, as in the 2s bands of N, O and F, is left out, so its count can be short.", "Energies are from the valence-band top, and states are counted down to −12 eV, or −17 for Bi 6s. A shell may have gaps between its marks, so its centre is a mean and needn't be a level. Weight in a distant band can pull a mark far out, and the centre too.", "In reality the 5f states of Np are much changed by spin–orbit coupling and by correlation, which are left out, so their figures are only a rough guide.", "The shares of the highest filled and the lowest empty state are means over any states that are degenerate with them. Those within 0.3 eV can differ, since a flatter band nearby can outweigh that state.", "The rest of the states lies in shells that aren't named, such as most elements' outer s, or in no orbital, as between the atoms. Most metals' empty p shells aren't projected on, so their neighbours' counts and shares take in part of that weight.", "The empty d shell of Sr is projected on for the shares, and not for the counts.", "The d shells of Sr and Np are wide enough to take in part of the neighbours' states, so their weight in the filled states can be too high.", "These states are calculated without spin–orbit coupling, which would split Bi 6p.", "The remaining notes are on the crystal's structure and ground state.", "Where empty 5f levels set the gap, that in r²SCAN can be far narrower than a hybrid functional's, and we haven't tested it against measurement.", "With spin–orbit coupling a gap in r²SCAN is usually too narrow, so it needn't be nearer the real one than the gap without."], "values": {"filled_shells": {"Bi 6s": {"electrons_per_atom": 1.8, "centre_eV": -7.18, "lower_mark_eV": -9.8, "upper_mark_eV": -0.2}, "Bi 6p": {"electrons_per_atom": 1.2, "centre_eV": -3.38, "lower_mark_eV": -4.1, "upper_mark_eV": -1.3}, "Np 6d": {"electrons_per_atom": 1.7, "centre_eV": -3.24, "lower_mark_eV": -4.8, "upper_mark_eV": -1.6}, "Np 5f": {"electrons_per_atom": 3.5, "centre_eV": -1.75, "lower_mark_eV": -3.0, "upper_mark_eV": -0.4}, "O 2p": {"electrons_per_atom": 4.7, "centre_eV": -1.93, "lower_mark_eV": -3.8, "upper_mark_eV": -0.5}}, "shares_within_0.3_eV_of_the_valence_band_top_percent": {"O 2p": 67, "Bi 6s": 13, "Np 5f": 9, "Np 6d": 2, "Sr 4d": 2, "the rest": 6}, "shares_within_0.3_eV_of_the_conduction_band_bottom_percent": {"Np 5f": 98, "O 2p": 1}, "shares_of_the_highest_filled_state_percent": {"O 2p": 74, "Bi 6s": 12, "Np 5f": 4, "Np 6d": 2, "the rest": 7}, "shares_of_the_lowest_empty_state_percent": {"Np 5f": 99, "O 2p": 1}}, "structure": {"cell": {"a": 5.902, "c": 9.929}, "sites": [["Sr", "2b", 0, 0, 0], ["Bi", "2c", "1/3", "2/3", 0.25], ["Np", "2d", "2/3", "1/3", 0.25], ["O", "12i", 0.04, 0.383, 0.6402]], "relaxed_in": "r²SCAN", "starting_structure": "a calculated one from the Alexandria database"}, "ground_state": {"method": "r²SCAN", "program": "our DFT code", "energy_above_hull_meV_per_atom": 114, "magnetic_order": "none"}, "run_times": {"this_property": ["Our DFT code, r²SCAN single point with density of states, 2 runs (18 atoms, 75 k-points, 726-point k-mesh for the density of states): 23 to 30 s each on 16 vCPUs (Intel Xeon).", "Of these, the runs added for the analysis of the shells (methods run: r²SCAN) used 6.1 vCPU-minutes.", "Of these, the runs added for the analysis of the band edges (methods run: r²SCAN) used 8.0 vCPU-minutes.", "A calculation may also rest on runs that weren't added for it."]}}